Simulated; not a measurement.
{"material": "Hf₃Rh₅ on GaSb(110)", "family": "metallic compounds on III–V and II–VI semiconductors", "design": {"semiconductor": "GaSb", "face": "(110)", "contact": "Hf3Rh5"}, "name": "Hf₃Rh₅ on GaSb(110)", "semiconductor": "GaSb", "semiconductor_face": "(110)", "contact": "Hf3Rh5", "contact_structure": "relaxed from COD 1523697", "contact_space_group": "Pbam", "spin": "none, so any magnetic order is left out", "terminating_element": null, "segregated_element": null, "method": "Periodic cells of alternating semiconductor and contact, each with two interfaces and its own orientation of the contact, which takes the strain. The learned potential PET-MAD chose each cell's endings and arrangement. Our DFT code then relaxed all but the semiconductor's middle in r²SCAN (PAW, 480 eV). A barrier joins r²SCAN's Fermi level to the bulk's HSE06 band edges through the electrostatic potential in that middle, with spin–orbit coupling in the valence edge. It and the interface energy are means of the cell's two interfaces. The interface energy is against the bulk semiconductor and the strained contact, whose strain energy is the learned potential's, at the chemical potentials given, which are in the middle of any range that is left free, and against the pure element for any added atoms. That with no reservoir has each cell at the potentials that favour it least, of those that the two crystals allow. A relaxation has settled once its forces are under 0.12 eV/Å and the next step promises under 0.03 eV, or once they are under 0.35 eV/Å and two steps have gained under 0.03 eV.", "check_against_measurements": {"summary": "This method failed its comparison with measurements on such contacts. Against 47 published barriers of cleanly laid contacts on III–V crystals, nearly all pure metals and two on an antimony-covered face, it was 0.30 eV off (root mean square), and 0.19 eV too low on average. The difference between two contacts on one crystal was 0.22 eV off, which is worse than the 0.17 eV of predicting none, though the difference between two semiconductors under one metal did beat that. These compounds, the ordered alloys and interface energies are unchecked. So these values are this method's, and aren't known to be a real contact's.", "properties": {}}, "notes": ["with one cell, the barrier is that of the arrangement found, and another search could give a different one", "every interface is clean and at 0 K; the search lets the outer 3 to 4 Å of each crystal mix, which for a reactive metal can take up most or all of the contact, as that may be only 11 Å thick", "the search is short and can miss the lowest arrangement, and the barriers have no image lowering or band bending", "the k-mesh is shifted to leave out the zone's centre, so states at a band's very edge aren't sampled; a negative barrier means that the Fermi level lies in the band, and its size is rough", "VASP supplied the band edges' small steps from the k-mesh to the true extrema, and the spin–orbit shift"], "electron_barrier_eV": 0.32, "hole_barrier_eV": 0.22, "hse06_band_gap_eV": 0.54, "interface_energy_J_per_m2": 0.68, "interface_energy_with_no_reservoir_J_per_m2": 0.96, "values_are": "means over the cells", "cells_without_a_result": 0, "barrier_standard_error_eV": 0.14, "barrier_standard_error_is": "from the 0.14 eV by which such a contact's cells usually scatter", "chemical_potentials_against_the_elements_eV": {"Ga": -0.23, "Sb": -0.23, "Hf": -1.26, "Rh": -0.76}, "cells": [{"contact_face": "(110)", "contact_strains_percent": [1.6, 0.6], "area_angstrom2": 106.4, "formula": "Ga52Hf30Rh55Sb52", "electron_barrier_eV": 0.32, "hole_barrier_eV": 0.22, "interface_energy_J_per_m2": 0.68, "k_mesh": [4, 2, 1], "largest_force_eV_per_angstrom": 0.05, "relaxation_settled": true, "thickest_mixed_layer_angstrom": 1.1, "contact_atoms": 85, "contact_atoms_over_3.6_angstrom_from_the_semiconductors": 47, "structure_from_the_learned_potential": {"lattice_angstrom": [[8.672, 0.0, 0.0], [0.0, 12.264, 0.0], [0.02, -4.108, 40.744]], "species": ["Rh", "Rh", "Rh", "Rh", "Hf", "Hf", "Rh", "Rh", "Hf", "Hf", "Rh", "Rh", "Rh", "Rh", "Rh", "Rh", "Hf", "Hf", "Rh", "Rh", "Rh", "Rh", "Ga", "Ga", "Ga", "Ga", "Sb", "Sb", "Sb", "Sb", "Sb", "Sb", "Ga", "Ga", "Sb", "Sb", "Ga", "Ga", "Ga", "Ga", "Sb", "Sb", "Ga", "Ga", "Sb", "Sb", "Sb", "Sb", "Sb", "Sb", "Ga", "Ga", "Ga", "Ga", "Sb", "Sb", "Sb", "Sb", "Ga", "Ga", "Ga", "Ga", "Sb", "Sb", "Sb", "Sb", "Ga", "Ga", "Ga", "Ga", "Sb", "Sb", "Sb", "Sb", "Ga", "Ga", "Ga", "Ga", "Sb", "Sb", "Sb", "Sb", "Ga", "Ga", "Ga", "Ga", "Sb", "Sb", "Sb", "Sb", "Ga", "Ga", "Ga", "Ga", "Sb", "Ga", "Ga", "Sb", "Ga", "Ga", "Sb", "Sb", "Ga", "Sb", "Sb", "Ga", "Ga", "Sb", "Sb", "Ga", "Sb", "Ga", "Ga", "Ga", "Sb", "Sb", "Ga", "Sb", "Sb", "Sb", "Ga", "Rh", "Ga", "Ga", "Sb", "Sb", "Rh", "Rh", "Ga", "Rh", "Rh", "Hf", "Hf", "Rh", "Hf", "Hf", "Rh", "Rh", "Rh", "Rh", "Rh", "Hf", "Hf", "Rh", "Rh", "Rh", "Rh", "Hf", "Hf", "Hf", "Hf", "Rh", "Rh", "Rh", "Rh", "Hf", "Hf", "Rh", "Rh", "Rh", "Rh", "Hf", "Hf", "Rh", "Rh", "Rh", "Rh", "Hf", "Hf", "Rh", "Rh", "Rh", "Rh", "Hf", "Hf", "Rh", "Rh", "Rh", "Rh", "Hf", "Hf", "Hf", "Hf", "Rh", "Rh", "Rh", "Rh", "Hf", "Hf"], "cartesian_positions_angstrom": [[2.18, 2.659, -15.814], [6.498, 2.658, -15.815], [8.678, 7.215, -15.663], [4.339, 7.242, -15.637], [6.527, 8.794, -14.989], [2.16, 8.804, -14.982], [4.344, 10.562, -14.961], [8.68, 10.658, -14.852], [2.168, 0.165, -14.782], [6.518, 0.168, -14.779], [4.337, 4.497, -14.851], [8.673, 4.483, -14.808], [8.678, 1.804, -13.877], [4.338, 1.748, -13.818], [2.159, 6.285, -13.772], [6.521, 6.282, -13.77], [6.472, 3.583, -13.455], [2.192, 3.584, -13.455], [4.342, 8.318, -13.144], [8.678, 8.254, -13.13], [6.384, 10.335, -12.971], [2.311, 10.352, -12.957], [4.352, 11.74, -12.686], [4.339, 5.797, -12.625], [8.677, 5.754, -12.566], [8.679, 10.714, -12.297], [1.935, 1.11, -11.921], [6.761, 1.117, -11.914], [2.189, 7.995, -11.69], [6.494, 7.992, -11.687], [4.341, 4.578, -10.068], [0.008, 4.613, -10.01], [6.526, 3.026, -9.89], [2.158, 3.019, -9.89], [4.342, 10.902, -9.824], [8.678, 10.771, -9.598], [2.225, 9.362, -9.382], [6.458, 9.362, -9.381], [4.339, 6.004, -7.693], [0.004, 6.062, -7.672], [6.488, 1.599, -7.614], [2.187, 1.596, -7.614], [4.338, 0.037, -7.584], [8.673, 0.117, -7.522], [2.196, 7.561, -7.508], [6.484, 7.561, -7.508], [0.0, 10.731, -5.42], [0.0, 4.599, -5.42], [4.336, 10.731, -5.42], [4.336, 4.599, -5.42], [2.168, 3.066, -5.42], [2.168, 9.198, -5.42], [6.504, 3.066, -5.42], [6.504, 9.198, -5.42], [2.168, 1.533, -3.252], [2.168, 7.665, -3.252], [6.504, 1.533, -3.252], [6.504, 7.665, -3.252], [4.336, 6.132, -3.252], [4.336, 0.0, -3.252], [0.0, 6.132, -3.252], [0.0, 0.0, -3.252], [4.336, 4.599, -1.084], [4.336, 10.731, -1.084], [0.0, 4.599, -1.084], [0.0, 10.731, -1.084], [6.504, 9.198, -1.084], [6.504, 3.066, -1.084], [2.168, 9.198, -1.084], [2.168, 3.066, -1.084], [6.504, 7.665, 1.084], [6.504, 1.533, 1.084], [2.168, 7.665, 1.084], [2.168, 1.533, 1.084], [0.0, 0.0, 1.084], [0.0, 6.132, 1.084], [4.336, 0.0, 1.084], [4.336, 6.132, 1.084], [0.0, 10.731, 3.252], [0.0, 4.599, 3.252], [4.336, 10.731, 3.252], [4.336, 4.599, 3.252], [2.168, 3.066, 3.252], [2.168, 9.198, 3.252], [6.504, 3.066, 3.252], [6.504, 9.198, 3.252], [2.168, 1.533, 5.42], [2.168, 7.665, 5.42], [6.504, 1.533, 5.42], [6.504, 7.665, 5.42], [4.336, 6.132, 5.42], [4.336, 0.0, 5.42], [0.0, 6.132, 5.42], [0.0, 0.0, 5.42], [4.326, 10.694, 7.544], [6.513, 3.094, 7.551], [2.156, 3.079, 7.57], [8.673, 4.623, 7.606], [6.518, 9.188, 7.607], [2.149, 9.171, 7.611], [4.332, 4.613, 7.616], [0.005, 10.734, 7.626], [4.322, 0.039, 9.622], [6.518, 1.493, 9.647], [2.146, 1.542, 9.72], [8.657, 6.14, 9.797], [4.342, 6.161, 9.798], [6.512, 7.68, 9.823], [2.152, 7.659, 9.824], [0.005, 12.21, 9.852], [4.35, 10.718, 11.716], [6.472, 3.06, 11.731], [2.18, 3.146, 11.828], [2.14, 9.266, 11.944], [8.615, 4.6, 11.979], [4.373, 4.649, 12.004], [6.531, 9.223, 12.0], [8.664, 10.792, 12.154], [2.102, 1.488, 13.902], [6.598, 1.513, 13.891], [4.36, 12.015, 13.963], [0.018, 12.021, 14.419], [8.508, 5.439, 14.52], [4.615, 5.458, 14.56], [2.418, 8.346, 14.52], [6.354, 8.125, 14.538], [2.204, 5.796, 15.235], [4.354, 10.065, 15.454], [8.69, 9.935, 15.584], [8.672, 7.537, 15.944], [4.357, 1.607, 15.987], [6.416, 11.805, 16.024], [2.314, 11.79, 16.038], [0.031, 1.81, 16.105], [2.201, 3.3, 16.217], [6.528, 3.315, 16.221], [4.381, 7.444, 16.233], [8.687, 4.721, 16.854], [4.38, 4.672, 16.854], [6.543, 9.323, 17.022], [2.164, 9.323, 17.076], [6.591, 6.476, 17.452], [2.146, 6.506, 17.648], [8.683, 11.49, 17.591], [4.376, 11.455, 17.824], [6.545, 1.194, 18.098], [2.189, 1.168, 18.115], [0.031, 2.648, 18.599], [4.365, 2.59, 18.562], [0.009, 8.813, 18.522], [4.37, 8.837, 18.527], [2.208, 4.132, 18.905], [6.524, 4.155, 18.867], [-0.019, 6.192, 19.203], [4.398, 6.209, 19.143], [2.142, 11.106, 19.472], [6.576, 11.111, 19.472], [2.188, 8.261, 19.928], [6.528, 8.239, 19.892], [0.022, 0.497, 20.166], [4.36, 0.55, 20.232], [2.197, 2.115, 20.953], [6.53, 2.115, 20.949], [0.021, 3.989, 20.998], [4.371, 3.958, 20.96], [0.02, 10.055, 21.018], [4.363, 10.101, 20.962], [2.21, 5.786, 21.015], [6.513, 5.789, 20.999], [0.022, 7.338, 21.744], [4.36, 7.356, 21.738], [2.183, 11.911, 22.032], [6.54, 11.913, 22.03], [2.208, 9.059, 22.474], [6.516, 9.056, 22.464], [0.025, 1.688, 22.702], [4.362, 1.705, 22.758], [2.184, 3.745, 23.051], [6.544, 3.741, 23.052], [0.024, 5.268, 23.424], [4.365, 5.23, 23.401], [0.024, 11.348, 23.463], [4.361, 11.355, 23.43], [2.195, 6.751, 23.79], [6.529, 6.754, 23.79], [0.023, 8.779, 24.192], [4.361, 8.775, 24.202], [2.179, 1.412, 24.386], [6.541, 1.412, 24.387]]}, "structure_relaxed_in_r2scan": {"lattice_angstrom": [[8.672, 0.0, 0.0], [0.0, 12.264, 0.0], [0.022, -4.091, 40.682]], "species": ["Rh", "Rh", "Rh", "Rh", "Hf", "Hf", "Rh", "Rh", "Hf", "Hf", "Rh", "Rh", "Rh", "Rh", "Rh", "Rh", "Hf", "Hf", "Rh", "Rh", "Rh", "Rh", "Ga", "Ga", "Ga", "Ga", "Sb", "Sb", "Sb", "Sb", "Sb", "Sb", "Ga", "Ga", "Sb", "Sb", "Ga", "Ga", "Ga", "Ga", "Sb", "Sb", "Ga", "Ga", "Sb", "Sb", "Sb", "Sb", "Sb", "Sb", "Ga", "Ga", "Ga", "Ga", "Sb", "Sb", "Sb", "Sb", "Ga", "Ga", "Ga", "Ga", "Sb", "Sb", "Sb", "Sb", "Ga", "Ga", "Ga", "Ga", "Sb", "Sb", "Sb", "Sb", "Ga", "Ga", "Ga", "Ga", "Sb", "Sb", "Sb", "Sb", "Ga", "Ga", "Ga", "Ga", "Sb", "Sb", "Sb", "Sb", "Ga", "Ga", "Ga", "Ga", "Sb", "Ga", "Ga", "Sb", "Ga", "Ga", "Sb", "Sb", "Ga", "Sb", "Sb", "Ga", "Ga", "Sb", "Sb", "Ga", "Sb", "Ga", "Ga", "Ga", "Sb", "Sb", "Ga", "Sb", "Sb", "Sb", "Ga", "Rh", "Ga", "Ga", "Sb", "Sb", "Rh", "Rh", "Ga", "Rh", "Rh", "Hf", "Hf", "Rh", "Hf", "Hf", "Rh", "Rh", "Rh", "Rh", "Rh", "Hf", "Hf", "Rh", "Rh", "Rh", "Rh", "Hf", "Hf", "Hf", "Hf", "Rh", "Rh", "Rh", "Rh", "Hf", "Hf", "Rh", "Rh", "Rh", "Rh", "Hf", "Hf", "Rh", "Rh", "Rh", "Rh", "Hf", "Hf", "Rh", "Rh", "Rh", "Rh", "Hf", "Hf", "Rh", "Rh", "Rh", "Rh", "Hf", "Hf", "Hf", "Hf", "Rh", "Rh", "Rh", "Rh", "Hf", "Hf"], "cartesian_positions_angstrom": [[2.178, 2.634, -15.769], [6.503, 2.634, -15.766], [8.678, 7.163, -15.678], [4.34, 7.158, -15.672], [6.513, 8.74, -15.023], [2.169, 8.742, -15.019], [4.341, 10.57, -14.936], [8.677, 10.626, -14.863], [2.152, 0.161, -14.754], [6.531, 0.161, -14.753], [4.341, 4.469, -14.8], [8.676, 4.479, -14.786], [8.676, 1.829, -13.852], [4.339, 1.781, -13.788], [2.155, 6.292, -13.781], [6.525, 6.292, -13.782], [6.497, 3.597, -13.399], [2.182, 3.594, -13.401], [4.342, 8.285, -13.212], [8.676, 8.331, -13.168], [6.419, 10.3, -13.042], [2.264, 10.305, -13.038], [4.344, 11.722, -12.624], [4.339, 5.801, -12.604], [8.676, 5.809, -12.573], [8.676, 10.812, -12.28], [1.973, 1.09, -11.898], [6.712, 1.095, -11.897], [2.205, 8.017, -11.718], [6.477, 8.017, -11.717], [4.339, 4.621, -10.069], [0.004, 4.643, -10.039], [6.516, 3.039, -9.913], [2.163, 3.037, -9.914], [4.34, 10.846, -9.858], [8.676, 10.71, -9.605], [2.228, 9.292, -9.387], [6.451, 9.293, -9.387], [4.338, 6.002, -7.686], [0.002, 6.051, -7.682], [6.485, 1.606, -7.634], [2.19, 1.605, -7.633], [4.338, 0.025, -7.617], [8.674, 0.109, -7.548], [2.193, 7.546, -7.478], [6.483, 7.546, -7.478], [0.0, 10.731, -5.42], [0.0, 4.599, -5.42], [4.336, 10.731, -5.42], [4.336, 4.599, -5.42], [2.168, 3.066, -5.42], [2.168, 9.198, -5.42], [6.504, 3.066, -5.42], [6.504, 9.198, -5.42], [2.168, 1.533, -3.252], [2.168, 7.665, -3.252], [6.504, 1.533, -3.252], [6.504, 7.665, -3.252], [4.336, 6.132, -3.252], [4.336, 0.0, -3.252], [0.0, 6.132, -3.252], [0.0, 0.0, -3.252], [4.336, 4.599, -1.084], [4.336, 10.731, -1.084], [0.0, 4.599, -1.084], [0.0, 10.731, -1.084], [6.504, 9.198, -1.084], [6.504, 3.066, -1.084], [2.168, 9.198, -1.084], [2.168, 3.066, -1.084], [6.504, 7.665, 1.084], [6.504, 1.533, 1.084], [2.168, 7.665, 1.084], [2.168, 1.533, 1.084], [0.0, 0.0, 1.084], [0.0, 6.132, 1.084], [4.336, 0.0, 1.084], [4.336, 6.132, 1.084], [0.0, 10.731, 3.252], [0.0, 4.599, 3.252], [4.336, 10.731, 3.252], [4.336, 4.599, 3.252], [2.168, 3.066, 3.252], [2.168, 9.198, 3.252], [6.504, 3.066, 3.252], [6.504, 9.198, 3.252], [2.168, 1.533, 5.42], [2.168, 7.665, 5.42], [6.504, 1.533, 5.42], [6.504, 7.665, 5.42], [4.336, 6.132, 5.42], [4.336, 0.0, 5.42], [0.0, 6.132, 5.42], [0.0, 0.0, 5.42], [4.328, 10.709, 7.563], [6.512, 3.088, 7.564], [2.165, 3.071, 7.587], [8.678, 4.62, 7.616], [6.518, 9.2, 7.61], [2.156, 9.18, 7.612], [4.336, 4.613, 7.621], [0.011, 10.741, 7.629], [4.337, 0.01, 9.692], [6.523, 1.496, 9.674], [2.16, 1.54, 9.753], [8.663, 6.161, 9.799], [4.353, 6.169, 9.802], [6.513, 7.696, 9.822], [2.167, 7.67, 9.819], [0.009, 12.21, 9.867], [4.357, 10.69, 11.823], [6.481, 3.094, 11.75], [2.186, 3.182, 11.852], [2.122, 9.247, 11.968], [8.623, 4.631, 11.989], [4.382, 4.667, 12.012], [6.556, 9.192, 12.044], [8.663, 10.78, 12.152], [2.052, 1.495, 13.884], [6.638, 1.512, 13.87], [4.351, 12.162, 13.98], [0.011, 12.022, 14.423], [8.464, 5.477, 14.523], [4.645, 5.506, 14.547], [2.355, 8.328, 14.534], [6.444, 7.905, 14.506], [2.212, 5.786, 15.258], [4.337, 10.105, 15.331], [8.675, 9.91, 15.519], [8.712, 7.532, 16.001], [4.369, 1.645, 15.937], [6.438, 11.755, 15.97], [2.286, 11.737, 15.968], [0.015, 1.808, 16.051], [2.201, 3.296, 16.231], [6.533, 3.348, 16.206], [4.377, 7.482, 16.207], [8.682, 4.744, 16.842], [4.394, 4.706, 16.845], [6.529, 9.31, 16.932], [2.179, 9.35, 17.068], [6.566, 6.502, 17.507], [2.175, 6.506, 17.664], [8.676, 11.462, 17.597], [4.367, 11.433, 17.739], [6.564, 1.164, 18.057], [2.157, 1.136, 18.061], [0.026, 2.664, 18.572], [4.368, 2.556, 18.519], [0.005, 8.836, 18.48], [4.378, 8.844, 18.5], [2.225, 4.126, 18.905], [6.51, 4.174, 18.84], [0.005, 6.202, 19.214], [4.39, 6.201, 19.19], [2.173, 11.101, 19.429], [6.544, 11.105, 19.418], [2.188, 8.26, 19.908], [6.533, 8.237, 19.879], [0.019, 0.496, 20.113], [4.37, 0.518, 20.156], [2.195, 2.101, 20.889], [6.533, 2.107, 20.893], [0.021, 3.973, 20.956], [4.376, 3.936, 20.919], [0.021, 10.071, 20.954], [4.367, 10.087, 20.942], [2.206, 5.8, 21.011], [6.523, 5.796, 21.005], [0.03, 7.364, 21.736], [4.36, 7.367, 21.746], [2.185, 11.912, 21.974], [6.539, 11.911, 21.972], [2.198, 9.069, 22.452], [6.527, 9.066, 22.44], [0.025, 1.67, 22.644], [4.362, 1.674, 22.667], [2.183, 3.716, 22.993], [6.545, 3.715, 22.997], [0.027, 5.266, 23.381], [4.364, 5.214, 23.356], [0.025, 11.343, 23.422], [4.364, 11.352, 23.395], [2.2, 6.763, 23.77], [6.526, 6.764, 23.765], [0.026, 8.79, 24.156], [4.364, 8.799, 24.167], [2.189, 1.381, 24.323], [6.536, 1.38, 24.323]]}}], "notes_on_the_results": {"notes": ["the search could add or remove atoms at the chemical potentials given, as if from a reservoir, and the interface energy includes what that gained; had the two crystals been their only source, with pure elements left over, the same cells would give 0.96 J/m², or less if those elements reacted in turn", "the calculated gap is 0.2 to 0.4 eV narrower than the measured one"]}, "run_times": ["structure search with the learned potential PET-MAD (189 atoms): 763 s on 16 vCPUs (AMD EPYC).", "r²SCAN relaxation in our DFT code (189 atoms): 482 s on 60 vCPUs (Intel Xeon).", "r²SCAN single point in our DFT code (189 atoms): 957 s on 60 vCPUs (Intel Xeon)."]}